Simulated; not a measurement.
{"formula": "Ca6Ag5Sn", "space_group": "Immm", "property": "optical response and colour of a metal", "method": {"name": "r²SCAN", "program": "dft", "known_error": "In our tests on 21 metals, its reflectance near 633 nm missed the measured one by 4 percentage points in the median, but by 19 to 28 in copper, TiN and AuAl₂, and in an earlier test by 38 in VN."}, "notes": ["The spectrum is that of independent particles, without local fields or spin–orbit coupling. The free electrons' damping isn't calculated, but taken as 0.1 eV. The transitions between bands are smeared by 0.1 eV, and their lifetimes, which would smooth peaks and dips, are left out.", "A reflectance is a flat surface's at normal incidence, and the colour is that of its mirror reflection in daylight. They and ε are means over polarisations. The film is free-standing and has that mean ε, and the sunlight is AM1.5G. The sphere is far smaller than the wavelength, and a value for a range is a mean over photon energy.", "r²SCAN puts the filled d bands of Ag too high, so any transitions from them begin too low, in a true metal by some tenths of an eV.", "The lowest plasmon is taken as the first energy at which ε₁ rises through zero with an ε₂ under 2, or under 5 if that zero is sharp. The strongest peak of energy loss can lie far higher. Over 8 eV ε₁ often grazes zero, so the plasmon can be many eV wide, and another zero could have counted. Its energy hasn't been tested against measurement."], "structure": {"cell": {"a": 5.163, "b": 7.589, "c": 15.659}, "sites": [["Ca", "4g", 0, 0.2456, 0], ["Ca", "8l", 0, 0.2512, 0.3328], ["Ag", "2b", 0, 0.5, 0.5], ["Ag", "4i", 0, 0, 0.1662], ["Ag", "4j", 0.5, 0, 0.3332], ["Sn", "2c", 0.5, 0.5, 0]], "relaxed_in": "r²SCAN", "starting_structure": "a calculated one from the Alexandria database"}, "values": {"unscreened_plasma_energy_of_free_electrons_eV": 4.09, "least_unscreened_plasma_energy_over_polarisations_eV": 3.83, "polarisation_of_plasmon_and_onset": "none, as they are those of the mean ε", "lowest_plasmon_eV": 10.38, "interband_onset_eV": null, "reflectance_percent": {"450 nm": 46, "550 nm": 54, "633 nm": 64, "650 nm": 65}, "permittivity_at_633_nm": {"ε1": -7.0, "ε2": 7.5}, "interband_ε2": {"0.5 eV": 53, "0.75 eV": 41, "1 eV": 29, "1.25 eV": 22, "1.5 eV": 11, "2 eV": 7.1, "3 eV": 5.5, "5 eV": 3.8}, "plasmonic_quality_−ε1/ε2_at_633_nm": 0.93, "colour_CIELAB": {"L*": 79, "a*": 2, "b*": 10, "C*": 10}, "sunlight_absorbed_by_an_opaque_piece_percent": 34, "daylight_through_a_10_nm_film_percent": 48, "width_of_hyperbolic_range_eV": 0.0, "absorption_of_a_small_sphere_in_water_um2_per_um3": {"400 to 700 nm": 39, "700 to 1350 nm": 5.7}, "mean_interband_ε2_from_800_to_2500_nm": 30}, "ground_state": {"method": "r²SCAN", "program": "dft", "energy_above_hull_meV_per_atom": 44, "magnetic_order": "none"}, "notes_on_the_results": {"notes": ["The free electrons' plasma energy is 4.09 eV (4.2 along a, 4.2 along b and 3.8 along c). The mean ε₁ first rises through zero at 4.61 eV, but with an ε₂ of 3.8 that is too damped to count as a plasmon. With such a loss a zero counts only if its width is under a fifth of its energy, and this one's width is more than that energy. The lowest zero that is sharp, or has little loss, is the plasmon at 10.38 eV.", "The mean ε₂ of the transitions between bands is already over 1 at 0.3 eV, the lowest energy that is looked at, so no onset is given. A clear window, in which it stays under 1 just above the plasmon, is looked for only where the plasmon lies under 5 eV.", "At 633 nm, depending on the polarisation, it reflects 67% along a, 59% along b and 64% along c, a contrast of 8 points.", "The absorption of a small sphere of it in water has no strong, clear peak between 0.5 and 5 eV, but rises to 83 μm² per μm³ by 5 eV. The sphere's plasmon needs ε₁ near −3.5 and a small ε₂.", "From 7.14 eV to 7.65 eV, ε₁ is negative for one polarisation and positive for another, and that is the widest of several such stretches. But to count as hyperbolic it has to be larger in size than ε₂ in both, and no such range is 0.05 eV wide. Within that stretch it comes nearest at 7.56 eV, where ε is −0.12 + 3.1i along a, 0.23 + 2.9i along b and −0.29 + 3.1i along c.", "The remaining notes are on the crystal's structure and ground state.", "The crystal's relaxation began in space group C2/m with 12 atoms in the primitive cell, and ended within 0.03 Å of the higher symmetry of space group Immm."]}, "run_times": {"this_property": ["r²SCAN single point with independent-particle optics (12 atoms, 192 k-points, 96-point k-mesh for the optics, 201 bands, k·p interpolation between the k-points): 72 s on 16 vCPUs (AMD EPYC)."]}}